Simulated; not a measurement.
{"molecule": "ZnMe(OH)", "what": "The cross section and rate for the ionisation of hydroxo(methyl)zinc by electrons, with its polarisability, in the gas", "formula": "CH4OZn", "ligands": {"Me": "methyl", "OH": "hydroxo"}, "about": "Each species is calculated as one molecule in vacuum, in its lowest form found. Molecules are chosen to fill series, and some have never been made.", "series": ["The ions of MMe(OH), in the gas", "The ions of Zn(OH)X, in the gas", "The ions of ZnMeX, in the gas", "The ions of ZnMe₂₋ₙ(OH)ₙ, in the gas"], "method": {"structure": "The lowest form found of the neutral, a singlet, from starts that the learned potential OrbMol-v2 proposed. It was relaxed in ωB97X-D3(BJ), in PySCF.", "cross_section": "The binary-encounter-Bethe (BEB) model of Kim and Rudd (Phys. Rev. A 50, 3954), a formula with no fitted constant, on the binding and kinetic energies of Hartree–Fock orbitals from PySCF 2.15.1. Those are in def2-TZVP. The level with the largest share (90%) of the orbital that ωB97X-D3(BJ)'s ion lacks is moved to ωB97M-V's vertical ionisation energy, as is any that lies above that, and the others keep Hartree–Fock's energies, which are often too deep. The rates depend strongly on those levels, so they're rougher than the peak. It's the total over all the ions that a collision gives, but leaves out excitation followed by autoionisation. Orbitals of like energies are listed together. Atoms beyond Ne have that basis uncontracted, and SBKJC core potentials, after Huo and Kim (Chem. Phys. Lett. 319, 576). Ionisation from those cores is left out.", "on_G₀W₀'s_levels": "The same sum, on ωB97X-D3(BJ)'s orbitals in that basis, with their binding energies from PySCF's G₀W₀ (density-fitted, by analytic continuation), and with no level moved. Each estimates a band of the photoelectron spectrum, without spin–orbit coupling, though beyond about 20 eV a real band often breaks up into satellites. Levels that DFT puts deeper than 40 eV only keep DFT's energies, and are marked so. A level's make-up is Löwdin's, in the free atoms' orbitals.", "dipole_and_polarisability": "ωB97M-V without its VV10 term, in PySCF, with all electrons in x2c-TZVPPall and diffuse functions. The polarisability is the electronic part alone, from the dipole in small static fields."}, "checks_against_measurements": ["On 13 measured peak cross sections of main-group molecules (etchants, CO2 and halides of Si, Ga, Ge and Sn), BEB on Hartree–Fock's levels is off by a mean of 1.54 Å² (20.6%), and it misses the limits that were set beforehand (20% in values, 50% in their differences, and 85% of those with the right sign). Its mean signed error is -9.8%, and its largest is 3.71 Å². Its differences between related molecules are 38% off, and 10 of the 11 that are clearly not zero have the right sign. On those 13, BEB on G₀W₀'s levels is off by 22.7%, and misses the limits too. On 7 more (alcohols, oxides of nitrogen and C2H2), which are too few to judge, the two are off by 12.5% and 20.6%, or 16.1% and 19.5% with a rough value for SiMe4.", "The rates, and the cross sections away from the peak, aren't checked.", "On 240 measured photoelectron bands up to 20 eV, of 50 small closed-shell molecules with no metal (matched in order), G₀W₀ is off by a mean of 0.24 eV (1.6%) and at most 1.0 eV, which passes the limit of 3% that was set beforehand. On 58 measured first bands of closed shells, many with heavy atoms, G₀W₀ is off by a mean of 0.15 eV (1.3%) and at most 0.5 eV, which passes the limit of 3% that was set beforehand. Radicals' aren't checked.", "On 16 measured polarisabilities (of hydrides, halides, three metallocenes and OsO4), ωB97M-V is off by a mean of 0.31 Å³ (3.6%), which passes the limit of 6% that was set beforehand, as do its trends. It had no case like this one, so this counts as unchecked."], "vertical_ionisation_energy_eV": {"ωB97M-V": 10.7, "PBE0-D3(BJ)": 10.4, "r²SCAN-D4": 10.28, "B2GP-PLYP-D3(BJ)": 10.68, "CCSD(T)": 10.73}, "Hartree–Fock_orbitals_[binding_eV,kinetic_eV,electrons]": [[11.1, 32.6, 2, "moved to the ionisation energy"], [12.2, 63.7, 2], [12.8, 62.8, 2], [14.7, 29.4, 4], [16.3, 73.7, 2], [21.2, 259.5, 2], [21.6, 296.7, 8], [25.1, 43.5, 2], [34.2, 73.8, 2], [106.1, 151.2, 6], [158.3, 79.2, 2], [304.8, 435.9, 2], [557.9, 794.5, 2]], "BEB_cross_section_Å²": {"12 eV": 0.145, "15 eV": 0.775, "20 eV": 2.31, "30 eV": 4.61, "50 eV": 6.73, "70 eV": 7.38, "100 eV": 7.45, "200 eV": 6.4, "500 eV": 4.14, "1000 eV": 2.65}, "its_peak": {"eV": 87, "Å²": 7.49}, "BEB_rate_coefficient_for_Maxwellian_electrons_m³_per_s": {"kT = 2 eV": {"value": 1.2e-16, "with_the_methods'_highest_and_lowest_ionisation_energies": [1.1e-16, 1.4e-16]}, "kT = 3 eV": {"value": 1.1e-15, "with_the_methods'_highest_and_lowest_ionisation_energies": [1.1e-15, 1.2e-15]}, "kT = 5 eV": {"value": 8.1e-15, "with_the_methods'_highest_and_lowest_ionisation_energies": [8.1e-15, 8.6e-15]}, "kT = 10 eV": {"value": 4.6e-14, "with_the_methods'_highest_and_lowest_ionisation_energies": [4.6e-14, 4.8e-14]}}, "on_G₀W₀'s_levels": {"G₀W₀_levels_[binding_eV,kinetic_eV,electrons,make-up]": [[10.7, 43.1, 2, "51% C 2p, 38% O 2p"], [10.8, 69.6, 2, "95% O 2p"], [11.8, 61.8, 2, "50% O 2p, 20% C 2p"], [14.0, 37.2, 2, "56% C 2p, 37% H 1s"], [14.0, 46.9, 2, "53% C 2p, 36% H 1s"], [14.9, 115.0, 2, "49% O 2p, 22% Zn 3d"], [17.2, 293.4, 8, "96% Zn 3d"], [17.7, 210.2, 2, "67% Zn 3d, 23% O 2p"], [22.2, 38.0, 2, "53% C 2s, 40% H 1s"], [29.5, 74.3, 2, "76% O 2s"], [90.5, 150.5, 6, "100% Zn 3p", "DFT's"], [137.7, 78.8, 2, "99% Zn 3s", "DFT's"], [279.1, 435.5, 2, "99% C 1s", "DFT's"], [521.8, 793.9, 2, "100% O 1s", "DFT's"]], "BEB_cross_section_Å²": {"12 eV": 0.207, "15 eV": 0.973, "20 eV": 2.6, "30 eV": 5.04, "50 eV": 7.32, "70 eV": 8.04, "100 eV": 8.18, "200 eV": 7.15, "500 eV": 4.7, "1000 eV": 3.02}, "its_peak": {"eV": 92, "Å²": 8.2}, "BEB_rate_coefficient_for_Maxwellian_electrons_m³_per_s": {"kT = 2 eV": 1.4e-16, "kT = 3 eV": 1.3e-15, "kT = 5 eV": 9.2e-15, "kT = 10 eV": 5.1e-14}, "agreement": "Its first level, at 10.74 eV, is within 1% of ωB97M-V's vertical ionisation energy. Its peak is 10% above that on Hartree–Fock's levels, and its rate at kT = 3 eV is 18% above theirs."}, "in_ωB97M-V": {"dipole_moment_D": 1.84, "mean_polarisability_Å³": 6.3}, "atoms_in_ωB97X-D3(BJ)_Å": "Zn 0.000 0.000 0.000; C 0.290 -1.896 -0.127; H -0.321 -2.326 -0.924; H 0.027 -2.394 0.809; H 1.337 -2.117 -0.347; O -0.338 1.750 0.022; H 0.064 2.278 0.713", "run_times": ["ωB97X-D3(BJ) relaxations of a neutral species, with its vibrations, and its single points in four functionals and with spin–orbit coupling, and its ions at that structure, its Hartree–Fock orbitals and its dipole in small fields, in PySCF (7 atoms): 258 s on 4 vCPUs (AMD EPYC).", "ωB97X-D3(BJ) single points of a neutral and its cation, with the neutral's Hartree–Fock orbitals and G0W0 levels, in PySCF (7 atoms): 30 s on 4 vCPUs (AMD EPYC)."]}